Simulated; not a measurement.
{"formula": "Ca2MgPd5Ga2", "space_group": "P4/mbm", "property": "electric field gradients and quadrupole couplings", "method": {"name": "r²SCAN", "program": "our DFT code", "known_error": "In our tests on 74 crystals, 83 quadrupole couplings of various elements lay typically 10% from the measured ones, and within 25% four times in five, though small ones can be far off."}, "notes": ["The gradients are for atoms at rest. Vzz is the tensor's principal value of largest size. A coupling is the size of eQVzz/h, for the isotope's tabulated quadrupole moment Q (Stone, IAEA, INDC(NDS)-0833, 2021). A site's number counts its element's sites in the structure's order."], "caution": "Some of these results are doubtful; see the notes after them.", "structure": {"cell": {"a": 9.884, "c": 3.673}, "sites": [["Ca", "4g", 0.1744, 0.6744, 0], ["Mg", "2a", 0, 0, 0], ["Pd", "2c", 0, 0.5, 0.5], ["Pd", "8j", 0.067, 0.2082, 0.5], ["Ga", "4g", 0.3759, 0.8759, 0]], "relaxed_in": "r²SCAN", "starting_structure": "a calculated one from the Alexandria database"}, "values": {"sites": {"Ca": {"Vzz_1e21_V_per_m2": 1.68, "asymmetry": 0.67, "isotope": "43Ca", "quadrupole_coupling_size_MHz": 1.66, "highest_NQR_line_MHz": 0.338}, "Mg": {"Vzz_1e21_V_per_m2": -0.38, "asymmetry": 0.0, "isotope": "25Mg", "quadrupole_coupling_size_MHz": 1.82, "highest_NQR_line_MHz": 0.547}, "Pd1": {"Vzz_1e21_V_per_m2": -5.91, "asymmetry": 0.9, "isotope": "105Pd", "quadrupole_coupling_size_MHz": 94.3, "highest_NQR_line_MHz": 25.3}, "Pd2": {"Vzz_1e21_V_per_m2": -3.26, "asymmetry": 0.66, "isotope": "105Pd", "quadrupole_coupling_size_MHz": 52.1, "highest_NQR_line_MHz": 14.6}, "Ga": {"Vzz_1e21_V_per_m2": -3.6, "asymmetry": 0.18, "Vzz_axis": "along c", "isotope": "69Ga", "quadrupole_coupling_size_MHz": 14.9, "highest_NQR_line_MHz": 7.49}}}, "ground_state": {"method": "r²SCAN", "program": "our DFT code", "energy_above_hull_meV_per_atom": 77, "magnetic_order": "none"}, "notes_on_the_results": {"notes": ["At Ga, a coarser mesh of k-points changes the gradient by 5%.", "By Löwdin's projections, Ga's p orbital along the axis of Vzz holds 0.80 electrons, and the two across it 0.82 each on average. These counts move charge from anions to cations, so they compare only between sites with like neighbours, and to about 0.03 electron. In our tests an imbalance of under 0.2 electron followed the gradient poorly.", "The gradient at Pd1 and Pd2 is what is left of large parts that cancel. In our repeats of gradients over 0.3 × 10²¹ V/m² that passed our other checks, our DFT code's and VASP's sizes differed by over a quarter at 3 of 36 sites of Pd and 12 of 55 of Pt.", "At Ca, Mg, Pd1 and Pd2, a coarser mesh of k-points may change the gradient by up to a quarter, or by 0.04 × 10²¹ V/m² where it is small.", "Where the asymmetry is near 1, Vzz's sign and axis say little."]}, "run_times": {"this_property": ["Our DFT code, r²SCAN single point with electric field gradients, 2 runs (20 atoms): 18 s (252 k-points) and 53 s (550 k-points) on 16 vCPUs (Intel Xeon).", "Our DFT code, r²SCAN single point (20 atoms, 252 k-points): 34 s on 16 vCPUs (Intel Xeon).", "Together these used 28 vCPU-minutes."]}}